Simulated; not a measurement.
{"formula": "(VO)2P2O7", "space_group": "Pbcn", "property": "band gap", "method": {"name": "HSE06, without phonons or spin–orbit coupling", "program": "dft", "known_error": "In our tests on seven magnetic oxides of Ti or V, HSE06's gap was 0.9 to 2.2 eV wider than the measured one."}, "notes": ["Excitations within a partly filled d shell can absorb light far below this gap.", "The remaining notes are on the crystal's structure and ground state.", "The measured crystal that matches it was made under high pressure, and may be only metastable at normal pressure.", "r²SCAN+U can choose the wrong magnetic order, or give one to a crystal that really has none.", "A U can give moments to a compound with one d electron that really has none, as it does the metal SrVO₃, and VO₂, whose ions really pair."], "values": {"band_gap_eV": 3.6, "gap_type": "direct", "valence_top_at": "Γ", "conduction_bottom_at": "Γ", "least_direct_gap_eV": 3.6, "sizes_of_the_largest_moments_within_atomic_spheres_μB": {"V": 0.73, "O": 0.11}}, "structure": {"cell": {"a": 8.396, "b": 9.525, "c": 7.448}, "sites": [["V", "8d", 0.1905, 0.0036, 0.0352], ["P", "8d", -0.0023, 0.2993, 0.543], ["O", "4c", 0, 0.6625, 0.25], ["O", "8d", 0.0001, 0.1368, 0.5282], ["O", "8d", 0.1554, 0.3524, 0.0358], ["O", "8d", 0.1446, 0.3641, 0.4626], ["O", "8d", 0.1808, 0.0316, 0.2489]], "relaxed_in": "r²SCAN+U (U = 1 eV on V)", "starting_structure": "a measured one from the Crystallography Open Database"}, "ground_state": {"method": "r²SCAN+U", "program": "dft", "energy_above_hull_meV_per_atom": 7, "band_gap_eV": 2.01, "magnetic_order": "antiferromagnetic"}, "run_times": {"this_property": ["HSE06 single point with band energies (52 atoms, 3×3×3 k-mesh, bands at 9 k-points, spin-polarised): 5.2 min on 32 vCPUs (AMD EPYC)."]}}